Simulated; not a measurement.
{"formula": "Ce3Ni4Si4", "space_group": "Immm", "property": "relaxed structure and formation energy", "method": {"name": "r²SCAN", "program": "dft", "known_error": "On alloys and other crystals with few anions or none in our tests, it missed measured formation enthalpies by 0.05 eV per atom and volumes by 1.5% on average. Its competing phases and elements may have used any of our builds. Put on one zero, their energies agreed within 0.13 meV per atom in nine of ten, but about one magnetic run in fifty ended in another state."}, "notes": ["A learned potential took the relaxation's first steps, and DFT finished it. No distortion of lower symmetry was looked for, except any that an order of spins or orbitals brings, so the crystal may be unstable against one.", "The hull is built from a list of measured and predicted phases of these elements, in the same method. Most of those were relaxed by a learned potential and then loosely by DFT, which in a few left the potential's cell as it was.", "In our tests the cohesive energies of 22 transition metals missed by 0.4 eV per atom on average, and a compound carries its elements' errors in proportion.", "The states at the Fermi level are averaged over about 0.1 eV.", "A label such as Ce1 counts that element's sites, in the structure's order.", "The formation energy is relative to fcc Ce, ferromagnetic fcc Ni and diamond Si.", "Our list of phases has no other structure of this formula, so none was compared.", "The relaxed crystal is itself among the listed phases, one from the Materials Project.", "r²SCAN leaves the 4f electron of trivalent Ce at the Fermi level, which can make an insulator a metal. A partly filled 4f shell has several states in r²SCAN, and a calculation can end in one that is up to 0.1 eV per atom above the lowest.", "r²SCAN can give a metal moments that are too large, or that the real one lacks, and can choose the wrong order.", "The moment on Ce is the spin alone, without the orbital moment, which opposes the spin and is usually larger."], "values": {"formation_energy_eV_per_atom": -0.78, "energy_above_hull_meV_per_atom": 0, "cohesive_energy_eV_per_atom": 5.25, "band_gap_eV": 0.0, "states_at_fermi_level_per_eV_per_atom": 0.91, "unenhanced_sommerfeld_coefficient_mJ_per_K2_per_mol_of_atoms": 2.14, "density_g_per_cm3": 6.75, "volume_Å3_per_atom": 17.16, "magnetic_order": "antiferromagnetic", "kind_of_order_is_decided_in_this_method": true, "net_moment_μB_per_formula_unit": 0.0, "dimensions_of_bonding": 3, "is_polar": false, "nearest_neighbours_Å": {"Ni–Si": 2.29, "Ce–Ni": 3.04, "Ce–Si": 3.05}, "neighbours": {"Ce1": "4 Ni at 3.04 Å and 8 Si at 3.09 Å", "Ce2": "6 Si (2 at 3.05 and 4 at 3.07 Å) and 8 Ni (2 at 3.06 and 6 at 3.09 Å) [1 more Si at 3.50 Å]", "Ni1": "4 Si (2 at 2.32 and 2 at 2.35 Å), 4 Ni at 2.85 Å and 4 Ce (2 at 3.06 and 2 at 3.09 Å)", "Ni2": "3 Si (2 at 2.29 and 1 at 2.34 Å) and 6 Ce (2 at 3.04 and 4 at 3.09 Å)", "Si1": "2 Ni at 2.29 Å, 1 Si at 2.40 Å and 6 Ce (2 at 3.05 and 4 at 3.09 Å)", "Si2": "5 Ni (2 at 2.32, 1 at 2.34 and 2 at 2.35 Å) and 4 Ce at 3.07 Å [1 more Ce at 3.50 Å]"}, "lowest_mixture_of_other_formulas": [{"formula": "CeNi2Si2", "space_group": "P4/nmm", "share_of_atoms": 0.682, "formation_energy_eV_per_atom": -0.823, "structure_is_by_analogy": true}, {"formula": "Ce3Ni2Si2", "space_group": "R-3m", "share_of_atoms": 0.318, "formation_energy_eV_per_atom": -0.687, "structure_is_by_analogy": true}], "energy_above_that_mixture_meV_per_atom": 0}, "structure": {"cell": {"a": 4.024, "b": 4.04, "c": 23.23}, "sites": [["Ce", "2a", 0, 0, 0], ["Ce", "4j", 0.5, 0, 0.3499], ["Ni", "4i", 0, 0, 0.249], ["Ni", "4j", 0.5, 0, 0.0984], ["Si", "4i", 0, 0, 0.4484], ["Si", "4j", 0.5, 0, 0.1991]], "relaxed_in": "r²SCAN", "before_relaxation": {"source": "a calculated one from the Materials Project", "space_group": "Immm", "cell": {"a": 3.981, "b": 4.051, "c": 23.559}, "sites": [["Ce", "2a", 0, 0, 0], ["Ce", "4j", 0.5, 0, 0.3507], ["Ni", "4i", 0, 0, 0.2496], ["Ni", "4j", 0.5, 0, 0.0974], ["Si", "4i", 0, 0, 0.4492], ["Si", "4j", 0.5, 0, 0.1975]]}}, "notes_on_the_results": {"notes": ["The CeNi₂Si₂ in the mixture lies 16 meV per atom below a measured form, which is in space group I4/mmm (COD 1526699)."]}, "run_times": {"relaxation_and_ground_state": ["The learned potential PET-OMat, first guess at the structure, which DFT may not use (11 atoms): 8 s on 4 vCPUs (AMD EPYC).", "r²SCAN single point, 14 runs: from 13 s (11 atoms, 200 k-points, light settings) to 4.0 min (22 atoms, 100 k-points, spin-polarised, light settings) on 4 vCPUs, summing to 19 min.", "r²SCAN single point (22 atoms, 100 k-points, spin-polarised, light settings): 31 s on 16 vCPUs (AMD EPYC).", "r²SCAN relaxation (11 atoms, 200 k-points, spin-polarised, 8 steps): 22 s on 16 vCPUs (AMD EPYC).", "r²SCAN relaxation (11 atoms, 200 k-points, spin-polarised, 4 steps): 83 s on 4 vCPUs (Intel Xeon Platinum 8488C).", "r²SCAN single point with band energies (11 atoms, 528 k-points, bands at 186 k-points, spin-polarised): 4.0 min on 4 vCPUs (Intel Xeon 6975P-C).", "Together these used 1.9 vCPU-hours."]}}